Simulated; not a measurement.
{"formula": "Hf2Pt9Ge", "space_group": "P4/mmm", "property": "plasma frequency and Fermi velocity", "method": {"name": "r²SCAN", "program": "The DFT code and BoltzTraP2 26.3.1", "known_error": "In our tests on 28 metals, its plasma frequencies missed the measured ones by 13% in the median and were mostly too high, most of all in the magnets Fe and FeSn, at 1.7 and 2.6 times the measured."}, "notes": ["BoltzTraP2 interpolated the bands from 126 irreducible k-points. The sums over the Fermi surface are at 300 K, without spin–orbit coupling. The plasma frequency is Drude's, unscreened. All electrons are taken to have one mean free path λ, which isn't calculated. Correlations that make electrons heavier are left out."], "structure": {"cell": {"a": 3.985, "c": 11.952}, "sites": [["Hf", "2g", 0, 0, 0.3315], ["Pt", "1c", 0.5, 0.5, 0], ["Pt", "2e", 0, 0.5, 0.5], ["Pt", "2h", 0.5, 0.5, 0.3321], ["Pt", "4i", 0, 0.5, 0.1658], ["Ge", "1a", 0, 0, 0]], "relaxed_in": "r²SCAN", "starting_structure": "a calculated one from the Alexandria database"}, "values": {"plasma_frequency_eV": 1.8, "rms_fermi_velocity_1e5_m_per_s": 2.83, "resistivity_times_mean_free_path_1e-16_ohm_m2": 46.1, "lowest_plasma_frequency_eV": 1.45, "highest_plasma_frequency_eV": 1.95, "resistivity_times_mean_free_path_along_best_axis_1e-16_ohm_m2": 40.6, "resistivity_times_mean_free_path_along_worst_axis_1e-16_ohm_m2": 63.0}, "ground_state": {"method": "r²SCAN", "program": "dft", "energy_above_hull_meV_per_atom": 74, "magnetic_order": "none"}, "notes_on_the_results": {"notes": ["The plasma frequency is 1.95 eV in the ab plane and 1.45 along c, with a root mean square of 1.80. On their own k-mesh, these sums have 0.24 states per eV and atom at the Fermi level.", "The resistivity times λ is 40.6 × 10⁻¹⁶ Ω m² in the ab plane and 63.0 along c, with a harmonic mean of 46.1."]}, "run_times": {"this_property": ["r²SCAN single point with band energies (12 atoms, 256 k-points, bands at 50 k-points): 37 s on 4 vCPUs (Intel Xeon).", "r²SCAN single point with band energies, 2 runs (12 atoms, 256 k-points): 13 s (bands at 126 k-points) and 50 s (bands at 320 k-points) on 16 vCPUs (Intel Xeon).", "BoltzTraP2, band interpolation and Boltzmann transport, 2 runs (12 atoms, 8 bands): 4 s (50 irreducible k-points) and 4 s (126 irreducible k-points) on 4 vCPUs (AMD EPYC).", "Together these used 20 vCPU-minutes."]}}